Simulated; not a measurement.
{"formula": "Tl3VS4", "space_group": "I-43m", "property": "relaxed structure and ground state", "method": {"name": "r²SCAN+D3", "program": "dft", "in_general": "The crystal is relaxed with density functional theory in a plane-wave PAW code, using r²SCAN+D3, with spin. That is r²SCAN, a meta-GGA functional, with the D3(BJ) correction for dispersion forces. DFT starts from a learned potential's guess (PET-MAD or PET-OMat) where that lies near the starting structure, and from the starting structure too where the guess goes far. A few collinear magnetic orders are tried wherever a moment survives, and the relaxation keeps the starting symmetry unless such an order lowers it. All this is at 0 K, for perfectly ordered crystals, without zero-point energy, spin–orbit coupling or a Hubbard U. D3 adds an attraction between pairs of atoms, whose strength goes by their elements and their numbers of neighbours. It is used with Becke–Johnson damping and without its three-body term. D4 has one, but its pair terms differ too, since they depend on charges and have other fitted numbers. In the binding between layers, chains or molecules, that difference outweighed the triples in about half of 38 crystals that we compared. For some elements the pairs' strength can change abruptly with the number of neighbours, which put steps of up to 75 meV per atom in the energies of their measured crystals as we scaled the cells. Such steps turned up with Cr, Mn, Fe, Co, Ni, Ge, Mo, Tc, Ru, Pd, In, Sn, W, Re, Tl and Pb, though seldom with some of them.", "caveats": ["Spin–orbit coupling, which is left out, may narrow this gap. In our tests on 202 insulators with thallium, pooled over methods from PBE and r²SCAN to hybrids and G₀W₀, it took 0.15 eV off the gap in the median, and up to 1.0."]}, "notes": ["The dispersion term of r²SCAN+D3 can change abruptly with an atom's number of neighbours. As we scaled measured crystals' cells, this put steps of up to 6 meV per atom in the energies of some with Tl. We didn't check this crystal or its elements' references for such a step. One could make its cell and energy wrong."], "values": {"volume_Å3_per_atom": 26.53, "density_g_per_cm3": 6.2, "formation_energy_eV_per_atom": -0.721, "band_gap_eV": 2.14, "least_direct_gap_eV": 2.14, "magnetic_order": "none"}, "structure": {"cell": {"a": 7.515}, "sites": [["Tl", "6b", 0, 0.5, 0.5], ["V", "2a", 0, 0, 0], ["S", "8c", 0.1654, 0.1654, 0.1654]], "relaxed_in": "r²SCAN+D3", "starting_structure": "a measured one from the Crystallography Open Database", "before_relaxation": {"space_group": "I-43m", "cell": {"a": 7.504}, "sites": [["Tl", "6b", 0, 0.5, 0.5], ["V", "2a", 0, 0, 0], ["S", "8c", 0.167, 0.167, 0.167]]}}, "measured": ["Measured at an unlisted temperature: a = 7.504 Å (Comptes Rendus Hebdomadaires des Seances de l'Academie des Sciences, Serie C, Sciences Chimiques 287, 47, 1978; COD 1530958). The relaxed volume is 0.4% larger. In the measured cell, the relaxed fractional coordinates put every atom within 0.03 Å of its measured place."], "notes_on_the_results": {"notes": ["Relaxed Tl₃VS₄: space group I-43m, 8 atoms in the primitive cell, 26.53 Å³ per atom, 6.20 g/cm³", "Neighbours: Tl has 4 S at 3.07 Å, 4 Tl at 3.76 Å and 2 V at 3.76 Å. V has 4 S at 2.15 Å [VS₄ tetrahedron]. S has 1 V at 2.15 Å and 3 Tl at 3.07 Å.", "Formation energy: −0.721 eV per atom, from hcp Tl (space group P6_3/mmc), bcc V (space group Im-3m) and orthorhombic S₈ (space group Fddd).", "Magnetism: no moments survive from a start with parallel spins.", "Band gap (r²SCAN+D3): 2.14 eV, direct, at N. Spin–orbit coupling, which is left out, may narrow this gap. In our tests on 202 insulators with thallium, pooled over methods from PBE and r²SCAN to hybrids and G₀W₀, it took 0.15 eV off the gap in the median, and up to 1.0."]}, "run_times": {"this_calculation": ["r²SCAN+D3 single point (8 atoms, 4×4×4 k-mesh, spin-polarised): 10 s on 4 vCPUs (AMD EPYC).", "r²SCAN+D3 relaxation, 2 runs (8 atoms): 7 s (4×4×4 k-mesh, 5 steps) and 9 s (6×6×6 k-mesh, 3 steps) on 4 vCPUs (AMD EPYC).", "r²SCAN+D3 single point with band energies, 2 runs (8 atoms, 4×4×4 k-mesh): 7 s (bands at 32 k-points) and 10 s (bands at 16 k-points) on 4 vCPUs.", "s-dftd3, D3 dispersion energies at several volumes (8 atoms): 1 s on 4 vCPUs (AMD EPYC).", "Together these used 2.9 vCPU-minutes."]}}